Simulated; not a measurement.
{"title": "the first reaction of Cl₂ near the Si–Si back bond of (*Ge)(*GeH)(*Si)SiH, on Si₀.₅Ge₀.₅(100)-(2×1), with one H on each dimer atom, at site 2", "sort": "an etchant's first reaction at a bond", "process": "chemical etching, by neutral molecules or atoms in a vacuum, with no ions, light or solvent", "equation": "the surface + Cl₂(g) → Cl (on its neighbour Ge52) + Cl (on the site's own Si49), with the surface's Si49–Ge52 parted", "notation": "A star marks an atom that is bound to the rest of the solid, a dot a dangling bond, and (g) one molecule or atom in the gas.", "surface": "Si₀.₅Ge₀.₅(100)-(2×1), with one H on each dimer atom.", "molecules": ["Cl₂, chlorine"], "method": {"slab": "The slab was cut from the bulk crystal, with 7 atomic layers and an H-capped back. The lowest 2 layers and their H are held. For this record DFT relaxed all but the 32 held atoms of the slab's 80 (Ge₂₈Si₂₈H₂₄), in a periodic cell of 11.07 by 11.07 Å at 90° (1.22 nm²) that is 27.5 Å high. The cell's sides and the held atoms' places were set beforehand, with our DFT code, another plane-wave PAW code.", "dft": "Plane-wave PAW DFT in VASP 6.6.1, with a cutoff of 500 eV, a 2×2 mesh of k-points shifted from Γ by 0.5 and 0.5 of a step, Gaussian smearing of 0.01 eV and a dipole correction. Each gas is one molecule in a box, at the same cutoff. The PAW datasets are VASP's Cl_h, Ge_GW, H_GW and Si, whose projectors are applied in real space on slabs. Structures were converged on r²SCAN+rVV10's own forces, to 0.03 eV/Å unless a doubt says otherwise, by our optimiser, in which a learned potential only chooses the next point. Each energy is then a single point from a fresh start, with its total moment held at a whole number. Where a closed shell on a slab had orbitals that polarise easily, or a narrow gap, a start with opposed moments was tried too, and a triplet if that won, if the gap was narrow or, in r²SCAN+rVV10, if one atom had filled and empty levels close together. A molecule with a small gap was tried at other total moments. Other methods began from r²SCAN+rVV10's moments, and on a slab kept an open shell's total. The lowest state is given, and that search can miss a lower one. The values in HSE06-D3(BJ), rev-vdW-DF2 and RPBE are such single points on r²SCAN+rVV10's structures, and not those methods' own minima or saddles. RPBE has no dispersion term, so can put a state that dispersion binds, as it does a large adsorbed molecule, far too high. Short launches in RPBE start each run, seed its spins, and print the charges of r²SCAN+rVV10's orbitals, which they then hold still. Their energies and forces, of which VASP can warn, aren't used. HSE06's exact exchange is on VASP's coarser grid (PRECFOCK = Fast), which by an estimate puts about 1% of such cases off by 0.02 to 0.05 eV, or over 10% of a small value.", "search": "Paths were searched with the potential PET-MAD (PET-MAD-S 1.6, learned from r²SCAN without spin), with D3(BJ) added. From 3 choices of reacting atoms it relaxed 106 poses with the bonds half made, tried to climb from 14 of them to saddles, and drove the bonds from 10 other starts, and found 14 paths, repeats included. The choices were of these sorts: end on; side on. 4 of the lowest paths were then tried in DFT. The record gives one that runs downhill from the gas if there is one, and otherwise the lowest, preferring those without side reactions. Each saddle has a negative curvature in DFT, and was followed down on both sides. A lower path, or another reaction altogether, may exist. Any barrier between the gas and the path's start wasn't searched for in DFT. Beside those counts, a second search from 27 new starts, with another learned potential, offered DFT no further path. Paths that begin after some other reaction were refused.", "clusters": "A value “on a cluster” is the slab's in HSE06-D3(BJ), plus the named method's less HSE06-D3(BJ)'s on H14Cl2Ge5Si4, which is cut from each structure around the reacting atoms, with H on its 12 cut bonds. A gas is its own cluster. Those runs are PySCF's, all-electron and scalar-relativistic (X2C), with density fitting and no counterpoise correction. The functionals are in x2c-TZVPPall with added diffuse functions, and the VV10 and rVV10 terms are evaluated on densities that were converged without them. Whatever the cluster leaves out, such as most of a molecule's binding by dispersion, stays the hybrid's. As a test of the cut, the change from r²SCAN+rVV10 to HSE06-D3(BJ) in the barrier differs by 0.02 eV between cluster and slab, or 8% of that value. In six steps of deposition, ωB97M-V's values on a cluster lay a mean 0.07 eV (6%) from its values on the whole slab in our DFT code, mostly binding more, and 0.19 eV (25%) for one adsorption.", "zero_point_terms": "They are harmonic, from the vibrations of 8 atoms at and around the reacting bonds, with all the others held. DFT's are from central differences of 0.03 Å, which soften the turning of an X–H, so that a free H₂'s or HF's reads up to about 200i cm⁻¹. "}, "known_errors": ["Where 17 saddles from the same search were set against experiments, mostly for small molecules on silicon and metals, r²SCAN+rVV10's energy from the gas was off by 0.38 eV on average (70% of their mean size), and too low in 16. Against seven measured activation energies of eliminations from silanes, halodisilanes and germanes in the gas, r²SCAN+rVV10 with zero-point terms was off by 0.18 eV on average (8%), and missed our mark on the changes between like reactions (0.28 eV off, or about 100% of their mean size). On those molecules ωB97M-V (7%) and CCSD(T) (5%) met our marks. The highest step of one atom's removal didn't predict the measured activation energies of eight whole etches of Si and SiO₂, and missed our mark. Three of those, all by halogens or their atoms, had a stage for which no path to a stable product was found, and the other five were off by 0.8 eV on average (about 80%). These checks, and any counts of repeated searches, are from calculations in our DFT code, another code. The quickest 26 of 28 steps that were searched afresh in both codes had the same sort of outcome, though in one a search found only a part of the path. Their r²SCAN+rVV10 barriers and other energies differed by a mean 0.018 eV (under 2%), and by at most 0.05 eV but for two reaction energies (0.13 and 0.28 eV), whose searches probably found different products. The other 2 weren't compared.", "In a random 44 steps with a whole barrier, a harder search from another seed moved that by a mean 0.04 eV (3%), and lowered no highest saddle by over 0.05 eV, but in two it found only a barrier 0.3 or 0.5 eV (5 or 48%) higher. Of eight with a partial or stray path, it lowered one by 1.05 eV (75% of those barriers' mean). Of 11 with no barrier, it gave a saddle in one. ", "Energies are electronic ones, extrapolated to no smearing, with no zero-point, thermal or entropy terms and no spin–orbit coupling. They hold for this slab and coverage, and the slab's size wasn't varied for this case.", "Only this bond was searched, so the etchant may react more easily at another. "], "doubts": ["The alloy is one random arrangement, with each layer half Ge and every dimer Si–Ge, whereas Ge gathers at a real face.", "Some of these results are doubtful; see the notes after them."], "reacting_bonds": {"mechanism_searched": "A search for the cleavage of just this bond found no path from the whole etchant and surface. So this one asked only for one Cl–Cl bond's parting beside it, and the equation tells what followed.", "how_the_search_began": "end on", "bonds_to_break": ["Cl81–Cl82"], "pairs_that_the_search_drew_together": ["Si49–Cl81"]}, "outcome": "One saddle was found on the path.", "values": [{"quantity": "barrier"}, {"quantity": "saddle's energy from the gas"}, {"quantity": "reverse barrier"}, {"quantity": "largest rise"}, {"quantity": "adsorption energy", "definition": "The energy of the path's start less that of the reactants apart. It's negative where the gas binds, before it reacts. Only places near the reacting sites were searched.", "eV": {"r²SCAN+rVV10": -0.27, "HSE06-D3(BJ)": -0.26, "rev-vdW-DF2": -0.3, "RPBE": 0.08, "ωB97M-V on a cluster": -0.19}, "agreement": "The slab's 3 methods with dispersion agree on the sign, and span 0.04 eV, or 15% of r²SCAN+rVV10's value. RPBE, without dispersion, has the opposite sign to r²SCAN+rVV10.", "zero_point_term_to_add_eV": {"r²SCAN+rVV10": 0.01}}, {"quantity": "reaction energy", "definition": "The energy of the path's end less that of the reactants apart. It's negative where the step releases energy. The product is the minimum in which this path ends, and may not be the lowest.", "eV": {"r²SCAN+rVV10": -3.27, "HSE06-D3(BJ)": -3.25, "rev-vdW-DF2": -3.05, "RPBE": -2.4, "ωB97M-V on a cluster": -3.32}, "agreement": "The slab's 3 methods with dispersion agree on the sign, and span 0.22 eV, or 7% of r²SCAN+rVV10's value. RPBE, without dispersion, has the same sign as r²SCAN+rVV10.", "zero_point_term_to_add_eV": {"r²SCAN+rVV10": 0.05}}], "notes": ["In the potential, 2 of the 14 paths that were found reached the product with no saddle."], "states": {"about": "All of these are r²SCAN+rVV10's, unless a key names another method. An atom's number is its place in the cell, and a bonded neighbour is any atom within about 1.3 times the sum of the covalent radii, which at a saddle can be a mere contact. Energies count from the surface before the step, with any arriving gas far away. An imaginary wavenumber is from DFT's curvature along a direction that the optimiser's model gave, so its size is roughly a lower limit. Stiff vibrations are the harmonic ones above 1300 cm⁻¹, of the atoms around the reacting bonds alone. A slab's gap and edges are those of the whole thin slab at its k-points, surface states and underside included, so they aren't the material's own. Those points omit Γ, so they can overstate even the slab's gap, and serve only to compare states. Where a molecule has no bound empty level, its LUMO is a state of its box. The dipole is the whole cell's, and is positive where its positive end is on top. Bader's charges are left out where their basins were doubtful, and on a slab with covalent bonds between like atoms, where their signs can mislead. Hirshfeld's are on another scale, and are usually several times smaller. ", "in_order": [{"state": "the surface before the step", "is": "a minimum", "stiff_vibrations_per_cm": [2079, 2156], "bonded_neighbours_Å": {"Si49": "H73 1.49, Si42 2.36, Ge41 2.40, Ge52 2.45"}, "hirshfeld_charges_e": {"Si49": 0.08}, "gap_eV": {"r²SCAN+rVV10": 1.68, "HSE06-D3(BJ)": 2.07}, "band_edges_from_the_vacuum_eV": {"r²SCAN+rVV10": {"highest_filled": -5.06, "lowest_empty": -3.37}, "HSE06-D3(BJ)": {"highest_filled": -5.26, "lowest_empty": -3.19}}, "dipole_e_Å": 0.01}, {"state": "the arriving gas", "is": "a molecule of Cl₂", "lengths_Å": {"Cl81–Cl82": 1.99}, "bonded_neighbours_Å": {"Cl81": "Cl82 1.99", "Cl82": "Cl81 1.99"}, "hirshfeld_charges_e": {"Cl81": 0.0, "Cl82": 0.0}, "homo_lumo_gap_eV": {"r²SCAN+rVV10": 3.5, "HSE06-D3(BJ)": 4.8}}, {"state": "the path's start", "is": "a minimum", "energy_eV": -0.27, "lengths_Å": {"Cl81–Cl82": 2.02, "Si49–Cl81": 3.84}, "stiff_vibrations_per_cm": [1972, 2169], "bonded_neighbours_Å": {"Si49": "H73 1.49, Si42 2.35, Ge41 2.40, Ge52 2.45", "Cl81": "Cl82 2.02", "Cl82": "Cl81 2.02"}, "hirshfeld_charges_e": {"Si49": 0.07, "Cl81": 0.04, "Cl82": -0.01}, "gap_eV": {"r²SCAN+rVV10": 1.09, "HSE06-D3(BJ)": 1.74}, "dipole_e_Å": -0.12}, {"state": "the saddle", "is": "a saddle", "energy_eV": 0.05, "lengths_Å": {"Cl81–Cl82": 2.28, "Si49–Cl81": 2.55}, "stiff_vibrations_per_cm": [2087, 2170], "bonded_neighbours_Å": {"Si49": "H73 1.49, Si42 2.40, Ge41 2.40, Cl81 2.55", "Cl81": "Cl82 2.28, Si49 2.55, Ge52 2.67", "Cl82": "Cl81 2.28"}, "hirshfeld_charges_e": {"Si49": 0.1, "Cl81": 0.03, "Cl82": -0.19}, "gap_eV": {"r²SCAN+rVV10": 0.9, "HSE06-D3(BJ)": 1.3}, "dipole_e_Å": -0.57, "other_bonds_since_the_reactants": "Ge52–Cl81 formed"}, {"state": "the path's end", "is": "a minimum", "energy_eV": -3.27, "lengths_Å": {"Cl81–Cl82": 3.26, "Si49–Cl81": 3.7}, "stiff_vibrations_per_cm": [2075, 2150], "bonded_neighbours_Å": {"Si49": "H73 1.49, Cl82 2.06, Si42 2.36, Ge41 2.40", "Cl81": "Ge52 2.18", "Cl82": "Si49 2.06"}, "hirshfeld_charges_e": {"Si49": 0.15, "Cl81": -0.14, "Cl82": -0.1}, "gap_eV": {"r²SCAN+rVV10": 1.72, "HSE06-D3(BJ)": 2.12}, "dipole_e_Å": -0.26, "other_bonds_since_the_reactants": "Si49–Cl82 and Ge52–Cl81 formed, and Si49–Ge52 parted"}]}, "structures": {"about": "Positions in Å of the reacting groups and the atoms that hold them, with the vacuum along +z. The minima and saddles are r²SCAN+rVV10's. The slab is periodic in its plane, so two bonded atoms may be printed a cell apart.", "the path's start": "Ge41 4.22 4.07 13.97; Si42 6.99 6.85 13.85; Si49 6.06 5.10 15.12; Ge52 7.77 3.34 15.15; H73 5.74 5.51 16.51; Cl81 6.31 2.50 17.94; Cl82 4.81 1.93 19.17", "the saddle": "Ge41 4.20 4.08 13.98; Si42 7.02 6.80 13.84; Si49 5.94 5.17 15.22; Ge52 7.91 3.21 15.22; H73 5.48 6.01 16.36; Cl81 5.97 3.38 17.05; Cl82 4.84 2.44 18.79", "the path's end": "Ge41 4.17 4.08 14.01; Si42 6.97 6.89 13.89; Si49 5.19 5.95 15.12; Ge52 8.48 2.60 15.20; H73 4.13 6.97 14.85; Cl81 7.55 3.69 16.85; Cl82 5.27 6.00 17.18"}, "notes_on_the_results": {"doubts": ["By the path's end, Si49–Ge52 parted too. The search didn't ask for that, and the energies include it."]}, "run_times": ["search for the step's paths with the learned potential PET-MAD and D3(BJ), 2 runs (82 atoms): 2,087 to 3,993 s each on 16 vCPUs (AMD EPYC).", "starts for a second search with the learned potential PET-MAD and D3(BJ), 2 runs (82 atoms): 104 to 228 s each on 8 vCPUs (AMD EPYC, Intel Xeon).", "searches for saddles and their ends with a learned potential, and not DFT, 2 runs (82 atoms): 58 to 144 s each on one shared H100.", "search for the lowest product with the learned potential PET-MAD and D3(BJ) (82 atoms): 171 s on 16 vCPUs (AMD EPYC).", "single points of a molecule or a capped cluster in HSE06-D3(BJ), ωB97M-V, r²SCAN+rVV10, in a triple-zeta basis, in PySCF, 4 runs (23 to 25 atoms): 286 to 446 s each on 16 vCPUs (AMD EPYC).", "single points of a molecule or a capped cluster in HSE06-D3(BJ), ωB97M-V, r²SCAN+rVV10, in a triple-zeta basis, in PySCF (2 atoms): 11 s on 8 vCPUs (Intel Xeon).", "search for open lines to the bond with the learned potential PET-MAD and D3(BJ) (82 atoms): 536 s on 16 vCPUs (AMD EPYC).", "search for an intact product with the learned potential PET-MAD and D3(BJ) (82 atoms): 269 s on 16 vCPUs (Intel Xeon)."]}